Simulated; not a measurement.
{"formula": "NaLiNb2Te4", "space_group": "P-3m1", "property": "refractive index and optical absorption", "method": {"name": "r²SCAN by independent particles, moved to HSE06's gap, without excitons, local fields, phonons or spin–orbit coupling", "program": "dft", "known_error": "In our tests on 54 crystals with direct gaps over 1.2 eV, it missed the refractive index measured below the gap by 3% on average, while Abbe numbers were about a quarter too high, and absorption near the edge was often only half the measured."}, "notes": ["If p, d or f levels of Te form a band edge, spin–orbit coupling mixes them, which can shrink the spread between polarisations."], "caution": "Some of these results are doubtful; see the notes after them.", "values": {"refractive_index_at_long_wavelengths": 3.7, "electronic_permittivity": 13.8, "refractive_index_at_589_nm": 4.0, "refractive_index_at_589_nm_by_polarisation": {"across c": 4.38, "along c": 3.25}, "birefringence_at_long_wavelengths": 0.851, "birefringence_at_589_nm": 1.134, "abbe_number": null, "onset_of_direct_absorption_at_1_per_μm_eV": 1.15, "onset_above_band_gap_eV": 0.34, "onset_of_direct_absorption_at_10_per_μm_eV": 1.57, "direct_absorption_at_589_nm_per_μm": 30, "efficiency_of_an_ideal_solar_cell_0.5_μm_thick_by_direct_absorption_percent": 20.4}, "structure": {"cell": {"a": 3.809, "c": 15.416}, "sites": [["Na", "1a", 0, 0, 0], ["Li", "1b", 0, 0, 0.5], ["Nb", "2c", 0, 0, 0.2619], ["Te", "2d", "1/3", "2/3", 0.1475], ["Te", "2d", "1/3", "2/3", 0.3765]], "relaxed_in": "r²SCAN", "starting_structure": "a calculated one from the Open Quantum Materials Database"}, "ground_state": {"method": "r²SCAN", "program": "dft", "energy_above_hull_meV_per_atom": 24, "magnetic_order": "none"}, "notes_on_the_results": {"notes": ["Every transition is moved up by 0.18 eV, which makes the least direct gap 1.15 eV, as in HSE06. The band gap in HSE06 is 0.81 eV, and without phonons nothing is absorbed between the two.", "The transition across r²SCAN's least direct gap, at H, is allowed: its Kane energy 2|p|²/m is 1.82 eV, as a mean over polarisations (2.7 across c and 0.00 along c). Several states lie at each end, and the Kane energy is summed over those at one end.", "Some polarisation reaches 1 per μm at 1.15 eV, and at 1.64 eV all of them do, a spread of 0.49 eV. By axis, it is first reached at 1.15 eV across c and 1.64 eV along c.", "Up to 8 eV, the mean ε₂, smoothed by 0.1 eV, has peaks of 17 at 2.3 eV and 14 at 4.0 eV.", "Light of 589 nm lies above the direct gap, so the index there is the real part of a complex one, which we haven't tested and which can change fast with the wavelength. The mean index doesn't rise from 656 nm to 486, where it is 4.03 and 2.59, so it has no Abbe number.", "The mean indices, the absorption, its onsets and the efficiency are from n and k averaged over the three principal polarisations, whose permittivities are the eigenvalues of the complex tensor. The electronic permittivity is the mean of those eigenvalues in the static limit, and so needn't be the mean index squared. At 589 nm the three polarisations have indices of 3.25, 4.38 and 4.38, and coefficients 4πk/λ of 12, 39 and 39 per μm. Where the polarisations differ much, a real film or powder can be far from their mean, depending on its grains' size and orientation.", "Sunlight (AM1.5G) offers 53.8 mA/cm² above the band gap of 0.81 eV, of which a film 500 nm thick on a mirror, with no reflection at its front, absorbs 42.4 by direct transitions. With only the radiative loss of a perfect absorber with that gap, a film's efficiency would be 20.4%.", "Spin–orbit coupling, which is left out, narrows the least direct gap by 0.15 eV, and may move the onsets by as much.", "The onsets share the error of HSE06's gap. In our tests on 27 semiconductors to which it gave under 1 eV, HSE06 missed the measured gap by 0.2 eV on average.", "The remaining notes are on the crystal's structure and ground state.", "Without spin–orbit coupling, a narrow gap in r²SCAN of a compound of Sb, Te, Hg or Tl can be too wide as well as too narrow."]}, "run_times": {"this_property": ["HSE06 single point with band energies (8 atoms, 98 k-points, bands at 4 k-points): 17 s on 16 vCPUs (AMD EPYC).", "HSE06 single point (8 atoms, 98 k-points): 9 s on 16 vCPUs (AMD EPYC).", "r²SCAN single point with independent-particle optics (8 atoms, 225 k-points, 98 bands, k·p interpolation between the k-points): 29 s on 4 vCPUs (Intel Xeon).", "r²SCAN single point with independent-particle optics (8 atoms, 225 k-points, 1 k-point for the optics, 23 empty bands): 10 s on 4 vCPUs (AMD EPYC).", "Together these used 9.5 vCPU-minutes."]}}